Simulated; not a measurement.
{"step": "NbH2Cp2* → NbHCp2* + H*", "abbreviations": {"Cp": "cyclopentadienyl, C5H5"}, "face": "NbSi₂(10-12)", "about": "Part of a network of reactions for the thermal atomic layer deposition of NbSi2 on itself. The slab was cut from the crystal at rev-vdW-DF2's lattice (a = 4.810, c = 6.607 Å), and is 7.6 Å thick, with its lowest 52% of atoms held and Si outermost. In rev-vdW-DF2 it had the lowest surface energy, by only 1 to 3%, of 24 endings of 6 low-index faces that aren't polar, each in its smallest cell, at chemical potentials midway between those of the film's equilibria with its two neighbouring solids. In rev-vdW-DF2's tests of this slab with Cl, CO and an adatom, a finer k-mesh than the energies' moved an energy of adsorption by up to 0.006 eV (0.5%), a wider cell (where the site was the same) by 0.01 eV (1.0%), and more held layers by 0.03 eV (2.5%), where the percentages are of those energies' mean size.", "method": "Plane-wave PAW DFT in our DFT code. rev-vdW-DF2 made the structures and vibrations, from starts that learned potentials proposed, and r²SCAN+rVV10, optB88-vdW and RPBE are single points on those structures. optB88-vdW is close kin to rev-vdW-DF2, so their agreement shows little, and RPBE has no dispersion, so it binds large fragments too weakly. A star marks what is adsorbed. Each fragment is alone in its cell on a clean face, where a film that grows is crowded and rough. Energies are electronic, with no zero-point energy unless they say so. The slab is Nb36Si80, with its lowest 60 atoms held, in a cell of 2.05 nm² by 25 Å, with a dipole correction. Its k-mesh is 2×2 shifted for structures and 2×2 shifted for energies, which are extrapolated from a Gaussian smearing of 0.2 eV. Each energy had a search for lower electronic states. rev-vdW-DF2's also tested for a magnet, and the other methods have spin only where it found one. Wavenumbers are with the slab held still, so by the reduced mass the stretch of a bond to one of its atoms is too low, by up to about half where that atom is much the lighter. Reactants and products are each at their lowest found, and apart, from runs that aren't among those timed here. Atoms count as bonded within 1.22 times the sum of their covalent radii plus 0.1 Å, and hollows of different stacking aren't told apart.", "search": "The learned potential PET-MAD began 18 scans and 40 guesses with the bonds half made, and refined the lowest, which it also tried at 24 other places. Another learned potential climbed from 32 copies of the lowest tops. DFT tried 3 of the lowest paths, and a lower one may exist. Moves between sites and conformers are taken to be faster than the step. One calculator jumped between all these structures, which is the likely cause of any warning on its trajectory's energy.", "known_errors": ["Against 15 barriers of small molecules on Ru, Rh, Ir and NiAl, derived from measurements (three are those of functionals that match molecular beams, one of them RPBE), the mean absolute error was 0.41 eV (46% of the mean size) in rev-vdW-DF2, 0.50 (55%) in r²SCAN+rVV10, 0.35 (39%) in optB88-vdW and 0.16 (18%) in RPBE. On average rev-vdW-DF2 put the 7 from the gas 0.56 eV (77%) too low, the 5 splittings on the surface 0.29 eV (31%) too low and the 3 recombinations 0.28 eV (22%) too high. In rev-vdW-DF2, 29 differences between them of over 0.2 eV (0.87 on average) were 58% off, and 86% had the right sign. So rev-vdW-DF2 missed our pass mark (0.2 eV and 25%, with differences under 50% off and 85% right in sign). RPBE met it. Trends between faces are barely tested. No measured case had a halogen, a precursor or a large ligand, or was on Mo or a silicide.", "In all 26 whole reactions that were checked against tabulated enthalpies (of metal halides, carbonyls and RuO₄), all four methods put the way from the gaseous precursor to the film too far uphill, by a mean 1.6 to 1.9 eV a molecule (47% to 57% of the mean size). Their spread doesn't show this error, and how it's shared among the steps is unknown.", "A random 162 steps were searched again on PET-MAD alone, about three times as hard and from another seed. In rev-vdW-DF2 its top was over 0.1 eV lower (about 14% of a typical barrier) in 24, and that much higher in 11. Only 10 of the lower ones were converged saddles that lead to the products, and those were at most 0.5 eV lower.", "As a test of the program alone, VASP made r²SCAN+rVV10 single points on the same structures for 1099 steps of smaller fragments without spin. Its barriers differed from our DFT code's by a mean 0.004 eV (0.6% of their mean size), and by at most 0.03."], "outcome": "The top is a saddle that was converged on DFT's forces, with a negative curvature along its mode. DFT relaxations from its two sides gave the structures before and after it. Those could stop at 0.05 eV/Å, so either may be a shelf and no true minimum.", "top_above_the_reactants_eV": {"rev-vdW-DF2": 0.47, "r²SCAN+rVV10": 0.5, "optB88-vdW": 0.49, "RPBE": 0.46, "range": "0.04 eV, 8% of their mean size (0.03 eV without RPBE)"}, "reaction_energy_eV": {"rev-vdW-DF2": -0.07, "r²SCAN+rVV10": -0.03, "optB88-vdW": -0.06, "RPBE": 0.02, "range": "0.09 eV, of values near zero (0.04 eV without RPBE)", "signs": "too near zero to tell"}, "rates": {"about": "By transition-state theory, at kT/h over the highest in free energy of the top and the two sides, with no tunnelling, diffusion or count of equivalent paths. Where two fragments meet, a constant is per site, and is to be multiplied by both coverages. The adsorbate's atoms vibrate harmonically on a rigid slab, with imaginary modes and those under 50 cm⁻¹ raised to that, which understates the entropy of what is loosely bound.", "°C": [200, 300, 400], "forward": {"rev-vdW-DF2_zero_point_change_to_the_top_eV": -0.07, "rev-vdW-DF2_prefactor_over_the_top_at_300_°C_per_s": "1.5e+13", "log10_rate_constant_per_s": {"rev-vdW-DF2": [8.8, 9.6, 10.2], "r²SCAN+rVV10": [8.5, 9.4, 10.0], "optB88-vdW": [8.6, 9.5, 10.1], "RPBE": [9.0, 9.8, 10.3], "range": [0.5, 0.4, 0.3], "range_without_RPBE": [0.3, 0.2, 0.2]}}, "backward": {"rev-vdW-DF2_zero_point_change_to_the_top_eV": -0.05, "rev-vdW-DF2_prefactor_over_the_top_at_300_°C_per_s": "1.9e+13", "log10_rate_constant_per_s": {"rev-vdW-DF2": [8.0, 9.0, 9.6], "r²SCAN+rVV10": [8.1, 9.0, 9.7], "optB88-vdW": [7.8, 8.8, 9.5], "RPBE": [9.1, 9.9, 10.4], "range": [1.3, 1.1, 0.9], "range_without_RPBE": [0.3, 0.2, 0.2]}}}, "in_rev-vdW-DF2": {"apart": {"NbH2Cp2*": "Nb to 1 Nb and 1 Si; H to 1 Nb", "NbHCp2*": "Nb to 1 Nb and 1 Si; H to 1 Nb", "H*": "H to 1 Nb and 1 Si"}, "along_the_path": {"before": {"eV_against_the_top_on_the_structures_mesh": -0.47, "parting_Nb1–H23_Å": 1.87, "bonded": "Nb to 1 Nb and 1 Si; H to 1 Nb"}, "top": {"eV_against_the_top_on_the_structures_mesh": 0.0, "parting_Nb1–H23_Å": 2.6, "bonded": "Nb to 1 Nb and 1 Si; H to 1 Nb and 1 Si"}, "after": {"eV_against_the_top_on_the_structures_mesh": -0.06, "parting_Nb1–H23_Å": 3.31, "bonded": "Nb to 1 Si; H to 1 Nb and 1 Si"}}, "at_the_top": {"bonds_to_the_slab_Å": {"Nb1–Si(s)": [2.67], "Nb1–Nb(s)": [3.67], "H23–Si(s)": [1.89], "H23–Nb(s)": [1.98]}, "own_bonds_Å": {"Nb1–C2": 2.4, "Nb1–C4": 2.39, "C2–C4": 1.43, "Nb1–C6": 2.39, "C4–C6": 1.42, "Nb1–C8": 2.39, "C6–C8": 1.43, "Nb1–C10": 2.43, "C2–C10": 1.42, "C8–C10": 1.42, "Nb1–C12": 2.4, "Nb1–C14": 2.4, "C12–C14": 1.42, "Nb1–C16": 2.4, "C14–C16": 1.43, "Nb1–C18": 2.42, "C16–C18": 1.42, "Nb1–C20": 2.38, "C12–C20": 1.43, "C18–C20": 1.42, "Nb1–H22": 1.76}, "bader_charge_e": 0.0, "bader_charges_e": {"Nb1": 1.48, "C2": -0.16, "C4": -0.16, "C6": -0.13, "C8": -0.14, "C10": -0.1, "C12": -0.15, "C14": -0.13, "C16": -0.13, "C18": -0.1, "C20": -0.17}, "work_function_eV": {"clean": 4.98, "with_it": 3.96}, "d_band_centre_of_the_bonded_atoms_when_clean_eV": 0.64, "largest_move_of_a_slab_atom_Å": 0.18, "wavenumbers_cm-1": "512i 44 49 55 79 92 106 110 142 196 281 298 327 346 362 382 473 585 586 595 601 672 753 777 791 802 809 821 822 825 830 833 835 877 891 908 915 991 995 1006 1011 1041 1048 1052 1056 1117 1119 1240 1243 1249 1352 1357 1360 1368 1412 1413 1420 1423 1724 3095 3135 3136 3139 3140 3148 3148 3153 3158 3165", "structure_Å": "Nb1 0.00 0.00 2.60; C2 1.51 1.84 2.29; H3 1.75 2.23 1.30; C4 0.43 2.30 3.12; H5 -0.28 3.08 2.87; C6 0.51 1.56 4.33; H7 -0.14 1.69 5.19; C8 1.61 0.65 4.24; H9 1.94 -0.04 5.01; C10 2.24 0.85 2.99; H11 3.12 0.33 2.61; C12 -2.24 -0.65 3.15; H13 -3.10 -0.04 2.92; C14 -1.49 -0.64 4.36; H15 -1.68 0.01 5.21; C16 -0.48 -1.65 4.28; H17 0.25 -1.89 5.05; C18 -0.61 -2.30 3.04; H19 -0.01 -3.13 2.67; C20 -1.67 -1.67 2.33; H21 -2.04 -1.97 1.35; H22 1.24 -1.13 2.07; H23 -1.90 0.75 1.00; Nb(s) -1.01 1.29 -0.69; Si(s) 0.62 -0.67 0.09; Si(s) -3.30 0.12 -0.10"}}, "notes": ["Whatever has over nine atoms other than H is in a wider cell than the rest. Each energy is taken against its own cell's clean slab."], "run_times": ["a search for a fragment's poses with the learned potential PET-MAD (139 atoms): 1,082 s on 16 vCPUs (AMD EPYC).", "a search for a step's saddles with the learned potential PET-MAD (139 atoms): 1,002 s on 16 vCPUs (Intel Xeon).", "rev-vdW-DF2 search for a saddle and its ends in our DFT code, with the learned potential PET-MAD choosing the steps, 2 runs (139 atoms): 969 to 2,079 s each on 16 vCPUs (AMD EPYC, Intel Xeon).", "rev-vdW-DF2 relaxation of a slab in our DFT code (116 atoms): 73 s on 16 vCPUs (AMD EPYC).", "rev-vdW-DF2 single point on a slab in our DFT code, with a search for lower electronic states, 3 runs (116 to 139 atoms): 48 to 345 s each on 16 vCPUs (AMD EPYC).", "r²SCAN+rVV10 single point on a slab in our DFT code, with a search for lower electronic states, 2 runs (116 to 139 atoms): 156 to 198 s each on 16 vCPUs (AMD EPYC, Intel Xeon).", "optB88-vdW single point on a slab in our DFT code, with a search for lower electronic states, 2 runs (116 to 139 atoms): 54 to 55 s each on 16 vCPUs (AMD EPYC).", "RPBE single point on a slab in our DFT code, with a search for lower electronic states, 2 runs (116 to 139 atoms): 32 to 42 s each on 16 vCPUs (AMD EPYC).", "searches for saddles and their ends with a learned potential, and not DFT (139 atoms): 24 s on one shared H100.", "rev-vdW-DF2 force constants of an adsorbate by finite differences in our DFT code, 4 runs (139 atoms): 664 to 2,329 s each on 16 vCPUs (AMD EPYC, Intel Xeon)."]}